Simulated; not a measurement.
{"formula": "Ga2AlTe3", "space_group": "C2/m", "property": "Bader charges", "method": {"name": "r²SCAN+rVV10, with Bader's analysis of the density", "program": "our DFT code", "known_error": "In our tests on over 100 crystals, our DFT code's and VASP's mean charges of an element differed by 0.01 e in the median, and by about 0.3 e at most, in perchlorates, where our DFT code's match a calculation with all the electrons."}, "notes": ["Sites are numbered by element in the order of the structure's list, and are given only where an element's atoms differ by 0.05 e or more.", "A Bader charge is not an oxidation state: in a salt it's usually smaller, and in an alloy it also counts how the atoms share the space.", "Our own script averages the atoms' charges, and gives any maximum of the density on a bond between two like atoms of a non-metal or metalloid to those atoms.", "The values leave out spin–orbit coupling.", "The remaining notes are on the crystal's structure and ground state.", "The gap in r²SCAN+rVV10 is typically 20 to 30% too narrow, by our tests."], "caution": "Some of these results are doubtful; see the notes after them.", "values": {"mean_charges_e": {"Ga": 0.49, "Al": null, "Te": -0.77}, "charges_of_unlike_sites_e": {"Te1": -1.06, "Te2": -0.46, "Te3": -0.79}, "mean_basin_volumes_Å3": {"Ga": 18.9, "Al": 11.5, "Te": 44.0}, "electrons_outside_the_atoms_per_formula_unit": null}, "structure": {"cell": {"a": 17.677, "b": 4.084, "c": 10.559, "beta": 104.22}, "sites": [["Ga", "4i", 0.1392, 0, 0.4196], ["Ga", "4i", 0.2412, 0, 0.3027], ["Al", "4i", 0.4349, 0, 0.9146], ["Te", "4i", 0.1576, 0, 0.0552], ["Te", "4i", 0.1597, 0, 0.6764], ["Te", "4i", 0.4568, 0, 0.6706]], "relaxed_in": "r²SCAN+rVV10", "starting_structure": "a calculated one from the Open Quantum Materials Database"}, "ground_state": {"method": "r²SCAN+rVV10", "program": "our DFT code", "energy_above_hull_meV_per_atom": 11, "magnetic_order": "none"}, "notes_on_the_results": {"notes": ["The density has maxima away from the nuclei, whose 0.36 electrons per formula unit belong to no atom.", "Some are so faint that a small change of the density could remove them. Al has +1.69 e with them and about +1.33 without, so its charge is not settled.", "The remaining notes are on the crystal's structure and ground state.", "The crystal lies 11 meV per atom above another structure of this formula, one from OQMD in space group C2/m too but with its atoms arranged differently."]}, "run_times": {"this_property": ["Our DFT code, r²SCAN+rVV10 single point with Bader charges (12 atoms, 120 k-points): 13 s on 16 vCPUs (AMD EPYC)."]}}